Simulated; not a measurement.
{"material": "amorphous Ga₀.₈Si₀.₂O₁.₆ on 4H-SiC", "family": "amorphous insulators on GaN and silicon carbide", "design": {"channel": "4H-SiC", "host": "Ga", "guest": "Si", "share": 0.2, "nitrogen": 0}, "what": "one cell of amorphous Ga₀.₈Si₀.₂O₁.₆", "formula": "Ga36O72Si9", "method": "Quenched from the melt with the learned potential PET-MAD, which also gave the vibrations, and relaxed with its cell in r²SCAN (our DFT code). The gap with vibrations is from one snapshot, so its difference from the gap at rest is noisy. A gap is at Γ. It passes over one filled level for every 20 anions, and up to as many empty ones that are spread over fewer than ten atoms. The optical permittivity is from r²SCAN in VASP.", "check_against_measurements": {"summary": "Barriers for holes were compared with 18 photoemission values from three groups, mostly of simple oxides on GaN. A change of insulator within one group's values was 0.63 eV off, against 1.03 eV for predicting no change, but among the metal oxides alone it was hardly better than predicting no change. Barriers for electrons failed the same check (1.6 eV off, no better than no change), and oxynitrides, the interface's own dipole and the other properties are unchecked.", "properties": {"barrier for holes": {"bar": "missed, with an error in a change of 0.63 eV, where 0.5 was allowed and predicting no change gives 1.03", "least_change_taken_as_resolved": "0.65 eV"}}, "failed": {"barrier for electrons": "an error in a change of 1.63 eV, against a bar of 0.50 and 1.60 for predicting no change"}}, "known_limit": "Against 12 measured cases on GaN and SiC, ten of this method's conduction edges were within about 0.8 eV, as often high as low. MgO's was about 3 eV too low, and that of an oxide of Al and Ti 1.5 eV too high. So a change in the barrier for electrons between insulators was no better than predicting none.", "caveats": ["By our own rule, a cell is partly crystallised if its cations' strongest Bragg peak is over half a perfect crystal's. Glassy ones have 0.15 to 0.4 of it, and some lie between.", "The hybrid's gaps of these glasses can miss those of real films by about 2 eV either way. Silica's is 9.9 eV against a measured 8.9 (Afanas'ev and Stesmans, 2000), and MgO's barriers on GaN are 2.3 eV for holes and 0.1 for electrons, against a measured 1.2 and 2.8 (Supardan and colleagues, 2019)."], "quench_ps": 14.4, "partly_crystallised": false, "density_g_cm3": 4.494, "optical_permittivity_zz": 3.098, "gap_ev": {"r2scan": 3.005, "hse06": 4.174, "dielectric_dependent_pbe0": 5.663, "dielectric_dependent_pbe0_with_vibrations": 5.564}, "cations": {"Ga": {"anions_around": 4.528, "median_bond_angstrom": 1.893}, "Si": {"anions_around": 4.0, "median_bond_angstrom": 1.627}}, "largest_force_left_ev_angstrom": 0.04, "structure_from_learned_potential": {"lattice_angstrom": [[11.299, 0.0, 0.0], [0.0, 11.299, 0.0], [0.0, 0.0, 11.299]], "sites_fractional": [["O", 0.7232, 0.5559, 0.7732], ["Ga", 0.9952, 0.2166, 0.149], ["O", 0.1544, 0.0295, 0.9719], ["O", 0.8617, 0.868, 0.1674], ["Ga", 0.2203, 0.3138, 0.2666], ["O", 0.8944, 0.5492, 0.3684], ["Si", 0.3127, 0.5538, 0.6672], ["Si", 0.014, 0.0405, 0.9333], ["Ga", 0.1597, 0.7635, 0.6382], ["O", 0.03, 0.7402, 0.7306], ["O", 0.1029, 0.2598, 0.02], ["Ga", 0.701, 0.8076, 0.1557], ["O", 0.568, 0.1264, 0.7122], ["Ga", 0.5321, 0.8493, 0.6262], ["O", 0.9695, 0.9137, 0.8875], ["O", 0.9879, 0.1329, 0.8286], ["Ga", 0.7522, 0.3506, 0.124], ["Ga", 0.5082, 0.1784, 0.8636], ["O", 0.8064, 0.2846, 0.785], ["Si", 0.2162, 0.9944, 0.2545], ["O", 0.6339, 0.4313, 0.5575], ["O", 0.8497, 0.7203, 0.8445], ["O", 0.5527, 0.6099, 0.9282], ["O", 0.8502, 0.1148, 0.6374], ["O", 0.5194, 0.2485, 0.0451], ["Ga", 0.9674, 0.3998, 0.3796], ["O", 0.1317, 0.5096, 0.0534], ["O", 0.405, 0.9481, 0.5694], ["Ga", 0.0306, 0.9532, 0.4471], ["O", 0.6649, 0.9281, 0.5632], ["O", 0.3178, 0.2984, 0.134], ["Ga", 0.7897, 0.4257, 0.8594], ["O", 0.7313, 0.1916, 0.1418], ["O", 0.1373, 0.9051, 0.5607], ["O", 0.4952, 0.9006, 0.3566], ["O", 0.0851, 0.9397, 0.2868], ["O", 0.0999, 0.4037, 0.4835], ["Ga", 0.9918, 0.8069, 0.2399], ["Ga", 0.9577, 0.65, 0.4845], ["O", 0.2925, 0.9129, 0.1706], ["O", 0.3809, 0.6768, 0.302], ["Si", 0.4296, 0.3598, 0.068], ["Ga", 0.6736, 0.3425, 0.4172], ["Ga", 0.6784, 0.6991, 0.8621], ["O", 0.2776, 0.0004, 0.3849], ["Ga", 0.8503, 0.6367, 0.7009], ["Ga", 0.5028, 0.4736, 0.8514], ["Si", 0.9844, 0.7751, 0.8623], ["O", 0.2668, 0.4714, 0.2995], ["O", 0.7166, 0.4152, 0.2726], ["O", 0.0145, 0.2861, 0.6627], ["O", 0.2051, 0.4716, 0.7108], ["Ga", 0.2957, 0.9627, 0.9074], ["O", 0.4245, 0.2965, 0.5805], ["O", 0.2349, 0.1579, 0.6392], ["Ga", 0.4291, 0.512, 0.2981], ["Ga", 0.6034, 0.1115, 0.0933], ["O", 0.0618, 0.7156, 0.9639], ["O", 0.4636, 0.1243, 0.4152], ["O", 0.6816, 0.8107, 0.9857], ["O", 0.2919, 0.692, 0.6865], ["Ga", 0.1428, 0.2381, 0.538], ["Ga", 0.251, 0.004, 0.6367], ["O", 0.9094, 0.3487, 0.0867], ["Ga", 0.5252, 0.7411, 0.3602], ["Ga", 0.239, 0.1729, 0.0335], ["O", 0.048, 0.1239, 0.4669], ["O", 0.4886, 0.3486, 0.3611], ["O", 0.9527, 0.7945, 0.4003], ["O", 0.5837, 0.8186, 0.778], ["Si", 0.4134, 0.2563, 0.446], ["O", 0.2783, 0.6836, 0.0571], ["Si", 0.1415, 0.6501, 0.0677], ["O", 0.8624, 0.987, 0.4423], ["Ga", 0.5725, 0.2898, 0.6429], ["Ga", 0.8261, 0.0337, 0.1677], ["O", 0.5949, 0.0575, 0.9393], ["O", 0.347, 0.5303, 0.5243], ["O", 0.9444, 0.5359, 0.6183], ["O", 0.5736, 0.5705, 0.3724], ["O", 0.3872, 0.4122, 0.9445], ["Ga", 0.7786, 0.8462, 0.4643], ["O", 0.2717, 0.2559, 0.4114], ["Ga", 0.5933, 0.59, 0.0836], ["Ga", 0.89, 0.1493, 0.4309], ["O", 0.4892, 0.4707, 0.1454], ["Ga", 0.5592, 0.8985, 0.9243], ["O", 0.9401, 0.081, 0.0503], ["Ga", 0.7381, 0.5822, 0.3077], ["O", 0.6576, 0.2092, 0.5152], ["O", 0.4506, 0.5306, 0.7091], ["O", 0.9134, 0.13, 0.2655], ["O", 0.529, 0.7161, 0.5354], ["Ga", 0.6916, 0.0803, 0.6141], ["O", 0.8482, 0.3055, 0.4349], ["O", 0.2477, 0.9114, 0.766], ["Ga", 0.3731, 0.7734, 0.1479], ["O", 0.1236, 0.6549, 0.5007], ["O", 0.1957, 0.1259, 0.1948], ["O", 0.0822, 0.6887, 0.1931], ["O", 0.6667, 0.9783, 0.1685], ["Si", 0.415, 0.9907, 0.4271], ["O", 0.9621, 0.4555, 0.853], ["O", 0.5627, 0.3286, 0.8046], ["Ga", 0.5265, 0.5523, 0.5465], ["O", 0.7373, 0.6319, 0.151], ["O", 0.0588, 0.3247, 0.2641], ["Ga", 0.2057, 0.5289, 0.4385], ["O", 0.7029, 0.7608, 0.3417], ["O", 0.3534, 0.1264, 0.9185], ["O", 0.6994, 0.4375, 0.997], ["Ga", 0.0459, 0.4429, 0.703], ["O", 0.4114, 0.8775, 0.9795], ["Si", 0.9124, 0.2054, 0.7307], ["Ga", 0.0326, 0.4067, 0.9932], ["O", 0.8219, 0.7201, 0.5648], ["O", 0.538, 0.737, 0.1589]]}, "structure_after_r2scan": {"lattice_angstrom": [[11.174, 0.121, 0.128], [0.121, 11.248, 0.057], [0.128, 0.057, 11.512]], "sites_fractional": [["O", 0.7278, 0.5601, 0.7737], ["Ga", 0.998, 0.2162, 0.1499], ["O", 0.1554, 0.0288, 0.9737], ["O", 0.8579, 0.8703, 0.1702], ["Ga", 0.2235, 0.3157, 0.2676], ["O", 0.8953, 0.5514, 0.3698], ["Si", 0.3102, 0.552, 0.6667], ["Si", 0.0147, 0.0418, 0.9355], ["Ga", 0.1539, 0.7604, 0.6311], ["O", 0.0267, 0.7424, 0.7316], ["O", 0.1055, 0.2603, 0.0221], ["Ga", 0.6973, 0.8084, 0.149], ["O", 0.568, 0.1266, 0.7109], ["Ga", 0.5317, 0.8479, 0.6273], ["O", 0.9689, 0.9162, 0.8898], ["O", 0.991, 0.1378, 0.834], ["Ga", 0.7515, 0.3518, 0.1256], ["Ga", 0.5084, 0.1814, 0.8607], ["O", 0.8036, 0.2866, 0.7884], ["Si", 0.2187, 0.9916, 0.2557], ["O", 0.6346, 0.4274, 0.5584], ["O", 0.8526, 0.7191, 0.8531], ["O", 0.5518, 0.6109, 0.928], ["O", 0.8505, 0.1052, 0.654], ["O", 0.5177, 0.2509, 0.0373], ["Ga", 0.9693, 0.4011, 0.3776], ["O", 0.1298, 0.5102, 0.0526], ["O", 0.4019, 0.945, 0.5672], ["Ga", 0.0279, 0.9541, 0.4467], ["O", 0.6617, 0.9273, 0.5611], ["O", 0.3186, 0.2987, 0.1348], ["Ga", 0.7899, 0.4286, 0.8601], ["O", 0.7271, 0.1927, 0.1376], ["O", 0.1332, 0.9048, 0.5586], ["O", 0.4967, 0.8969, 0.3575], ["O", 0.0854, 0.9391, 0.2892], ["O", 0.0995, 0.4028, 0.4805], ["Ga", 0.9898, 0.8104, 0.2418], ["Ga", 0.9545, 0.6483, 0.4855], ["O", 0.2973, 0.9064, 0.1758], ["O", 0.3832, 0.6731, 0.3098], ["Si", 0.4284, 0.3642, 0.0675], ["Ga", 0.676, 0.3425, 0.4185], ["Ga", 0.6776, 0.7006, 0.8619], ["O", 0.2786, 0.0015, 0.3832], ["Ga", 0.8593, 0.645, 0.7062], ["Ga", 0.4985, 0.4781, 0.8517], ["Si", 0.9865, 0.777, 0.8647], ["O", 0.271, 0.4714, 0.3025], ["O", 0.7214, 0.4146, 0.2733], ["O", 0.0101, 0.2832, 0.661], ["O", 0.2037, 0.4675, 0.7086], ["Ga", 0.2943, 0.9683, 0.8973], ["O", 0.4246, 0.2944, 0.5772], ["O", 0.2323, 0.1576, 0.6313], ["Ga", 0.4361, 0.5064, 0.301], ["Ga", 0.6027, 0.1133, 0.0841], ["O", 0.0716, 0.7185, 0.9597], ["O", 0.4681, 0.1206, 0.417], ["O", 0.6786, 0.8119, 0.9831], ["O", 0.286, 0.691, 0.6848], ["Ga", 0.1377, 0.2369, 0.5333], ["Ga", 0.2457, 0.0026, 0.6327], ["O", 0.9106, 0.3504, 0.0902], ["Ga", 0.5271, 0.7378, 0.3678], ["Ga", 0.2422, 0.1714, 0.0352], ["O", 0.045, 0.1253, 0.4614], ["O", 0.4941, 0.3455, 0.3625], ["O", 0.9496, 0.7952, 0.3998], ["O", 0.5864, 0.8204, 0.7756], ["Si", 0.4155, 0.2534, 0.446], ["O", 0.283, 0.6777, 0.0643], ["Si", 0.1431, 0.6504, 0.0667], ["O", 0.8584, 0.991, 0.4477], ["Ga", 0.5716, 0.2872, 0.6417], ["Ga", 0.8211, 0.0371, 0.1663], ["O", 0.5997, 0.0606, 0.9335], ["O", 0.3479, 0.5295, 0.5266], ["O", 0.9471, 0.5371, 0.6217], ["O", 0.5763, 0.5669, 0.3761], ["O", 0.3835, 0.4229, 0.9499], ["Ga", 0.7776, 0.8453, 0.4629], ["O", 0.2741, 0.2543, 0.4085], ["Ga", 0.5969, 0.5879, 0.0798], ["Ga", 0.8863, 0.1514, 0.4228], ["O", 0.4915, 0.4688, 0.1467], ["Ga", 0.5582, 0.903, 0.919], ["O", 0.9406, 0.082, 0.0526], ["Ga", 0.7407, 0.5832, 0.3044], ["O", 0.6647, 0.2043, 0.5136], ["O", 0.4485, 0.5309, 0.7094], ["O", 0.9079, 0.1315, 0.263], ["O", 0.5284, 0.7144, 0.5387], ["Ga", 0.6961, 0.076, 0.6149], ["O", 0.8502, 0.3089, 0.4365], ["O", 0.2404, 0.916, 0.7633], ["Ga", 0.3701, 0.7611, 0.1626], ["O", 0.1221, 0.6553, 0.4985], ["O", 0.1978, 0.1219, 0.1927], ["O", 0.0783, 0.691, 0.1883], ["O", 0.6604, 0.9796, 0.163], ["Si", 0.4158, 0.9888, 0.4277], ["O", 0.9636, 0.4528, 0.8544], ["O", 0.5566, 0.3313, 0.801], ["Ga", 0.5271, 0.5508, 0.5492], ["O", 0.7396, 0.6328, 0.1498], ["O", 0.0605, 0.3232, 0.2635], ["Ga", 0.2085, 0.5267, 0.4409], ["O", 0.7036, 0.7571, 0.3451], ["O", 0.3521, 0.1325, 0.9134], ["O", 0.7003, 0.4406, 0.9994], ["Ga", 0.044, 0.4371, 0.705], ["O", 0.4084, 0.8838, 0.9687], ["Si", 0.9104, 0.2027, 0.7353], ["Ga", 0.0328, 0.4076, 0.9939], ["O", 0.8242, 0.7248, 0.5701], ["O", 0.5373, 0.7336, 0.1566]]}, "run_times": ["r²SCAN and HSE06 on the channel's crystal in our DFT code (8 atoms): 8 s on 16 vCPUs (Intel Xeon).", "melt, quench and vibrations of the glass with PET-MAD, 6 runs (117 atoms): 2,373 to 4,207 s each on 4 vCPUs (AMD EPYC).", "r²SCAN relaxation of the glass in our DFT code, 6 runs (117 atoms): 227 to 546 s each on 16 vCPUs (AMD EPYC, Intel Xeon).", "levels of the glass in our DFT code, once with HSE06 and twice with dielectric-dependent PBE0, 6 runs (117 atoms): 322 to 567 s each on 16 vCPUs (AMD EPYC).", "melt and quench of the insulator on the channel with PET-MAD, 10 runs (297 atoms): 1,371 to 3,341 s each on 16 vCPUs (AMD EPYC).", "r²SCAN relaxation of the stack in our DFT code, 10 runs (393 atoms): 191 to 1,178 s each on 16 vCPUs (AMD EPYC, Intel Xeon)."]}